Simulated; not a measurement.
{"formula": "Mg3Pd3Al", "space_group": "R-3m", "property": "orbital make-up of the electronic states", "method": {"name": "r²SCAN, with Löwdin's projections of the states", "program": "our DFT code", "known_error": "In our tests on 61 crystals, our DFT code and VASP agreed within 0.05 eV on a centre and 1 point on a share nine times in ten, but another choice of orbitals often changes a share by 10 to 60% of itself, and typically moves a centre by 0.1 eV, or by 0.3 for an early metal's d and 0.7 for a metal's p."}, "notes": ["Our DFT code projects the states on free atoms' orbitals, made orthogonal by Löwdin's method, and our own script averages over energy, so counts and shares are approximate.", "A shell's centre is the mean energy of the middle 80% of its filled states, over all its element's atoms, and its marks are the means around their 10% and 90% points. Its count includes its share of the bonds, so a formally empty shell has one too.", "Energies are from the Fermi level, and states are counted down to −12 eV, or −17 for Al 3p. A shell may have gaps between its marks, so its centre is a mean and needn't be a level. Weight in a distant band can pull a mark far out, and the centre too.", "Densities of states are of both spins, and are converged to about 5%, except beside narrow peaks and in dips. Those at the Fermi level are averaged over about 0.1 eV, so beside a steep edge they take in its tail."], "caution": "Some of these results are doubtful; see the notes after them.", "structure": {"cell": {"a": 8.671, "c": 5.516}, "sites": [["Mg", "9d", 0.5, 0, 0.5], ["Pd", "9e", 0.5, 0, 0], ["Al", "3b", 0, 0, 0.5]], "relaxed_in": "r²SCAN", "starting_structure": "a calculated one from the Alexandria database"}, "values": {"filled_shells": {"Pd 4d": {"electrons_per_atom": 9.6, "centre_eV": -3.68, "lower_mark_eV": -4.9, "upper_mark_eV": -2.6}, "Al 3p": {"electrons_per_atom": 2.7, "centre_eV": -3.16, "lower_mark_eV": -5.7, "upper_mark_eV": -0.6}}, "states_at_the_fermi_level_per_eV_per_atom": 0.43, "mean_states_per_eV_per_atom_in_ranges_from_the_fermi_level": {"−1.5 to 0 eV": 0.29, "−0.3 to 0 eV": 0.28, "0 to 0.3 eV": 0.41, "0 to 1.5 eV": 0.36}, "shares_at_the_fermi_level_percent": {"Al 3p": 20, "Pd 4d": 19, "the rest": 61}, "states_at_the_fermi_level_per_eV_per_atom_of_its_element": {"Pd 4d": 0.2, "Al 3p": 0.6}}, "ground_state": {"method": "r²SCAN", "program": "our DFT code", "energy_above_hull_meV_per_atom": 78, "magnetic_order": "none"}, "notes_on_the_results": {"notes": ["Within 1.5 eV of the Fermi level the density of states, per eV and atom and averaged over about 0.1 eV, is highest (0.47) at −0.85 eV. It stays above half of that from −1.13 to −0.48 eV. Within 1.5 eV of the Fermi level it is lowest (0.18) at −0.35 eV.", "The rest of the states lies in shells that aren't named, such as most elements' outer s, or in no orbital, as between the atoms. At the Fermi level it is so large that the named shells are a poor description. Most metals' empty p shells aren't projected on, so their neighbours' counts and shares take in part of that weight."]}, "run_times": {"this_property": ["Our DFT code, r²SCAN single point with density of states (7 atoms, 8×8×8 k-mesh, 15×15×15 k-mesh for the density of states): 13 s on 16 vCPUs (AMD EPYC)."]}}